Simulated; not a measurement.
{"formula": "Fe3Pt2", "space_group": "Fdd2", "property": "orbital make-up of the electronic states", "method": {"name": "r²SCAN, with Löwdin's projections of the states", "program": "our DFT code", "known_error": "In our tests on 61 crystals, our DFT code and VASP agreed within 0.05 eV on a centre and 1 point on a share nine times in ten, but another choice of orbitals often changes a share by 10 to 60% of itself, and typically moves a centre by 0.1 eV, or by 0.3 for an early metal's d and 0.7 for a metal's p."}, "notes": ["Our DFT code projects the states on free atoms' orbitals, made orthogonal by Löwdin's method, and our own script averages over energy, so counts and shares are approximate.", "A shell's centre is the mean energy of the middle 80% of its filled states, over all its element's atoms, and its marks are the means around their 10% and 90% points. Its count includes its share of the bonds, so a formally empty shell has one too.", "Energies are from the Fermi level, and states are counted down to −12 eV. A shell may have gaps between its marks, so its centre is a mean and needn't be a level. Weight in a distant band can pull a mark far out, and the centre too.", "Densities of states are of both spins, and are converged to about 5%, except beside narrow peaks and in dips. Those at the Fermi level are averaged over about 0.1 eV, so beside a steep edge they take in its tail.", "The rest of the states lies in shells that aren't named, such as most elements' outer s, or in no orbital, as between the atoms. Most metals' empty p shells aren't projected on, so their neighbours' counts and shares take in part of that weight.", "These states are calculated without spin–orbit coupling, which would split Pt 5d.", "The remaining notes are on the crystal's structure and ground state.", "r²SCAN puts the magnetic metals Cr, Fe and Co too low in energy beside many of their compounds, so one that has been made can seem unstable, most of all where that element is among its competing phases.", "r²SCAN can give a metal moments that are too large, or that the real one lacks, and can choose the wrong order."], "caution": "The crystal's structure or ground state is in some doubt; see the notes after the results.", "structure": {"cell": {"a": 8.852, "b": 12.871, "c": 4.84}, "sites": [["Fe", "8a", 0, 0, 0], ["Fe", "16b", 0.0277, 0.1007, 0.4605], ["Pt", "16b", 0.0247, 0.1979, 0.9432]], "relaxed_in": "r²SCAN", "starting_structure": "a calculated one from the Alexandria database"}, "values": {"filled_shells": {"Fe 3d": {"electrons_per_atom": 6.6, "centre_eV": -3.26, "lower_mark_eV": -5.5, "upper_mark_eV": -0.9}, "Pt 5d": {"electrons_per_atom": 9.1, "centre_eV": -3.89, "lower_mark_eV": -6.0, "upper_mark_eV": -1.5}}, "states_at_the_fermi_level_per_eV_per_atom": 0.46, "mean_states_per_eV_per_atom_in_ranges_from_the_fermi_level": {"−1.5 to 0 eV": 0.82, "−0.3 to 0 eV": 0.62, "0 to 0.3 eV": 0.75, "0 to 1.5 eV": 0.85}, "shares_at_the_fermi_level_percent": {"Fe 3d": 59, "Pt 5d": 17, "the rest": 24}, "states_at_the_fermi_level_per_eV_per_atom_of_its_element": {"Fe 3d": 0.45, "Pt 5d": 0.2}}, "ground_state": {"method": "r²SCAN", "program": "our DFT code", "energy_above_hull_meV_per_atom": 108, "magnetic_order": "ferromagnetic"}, "notes_on_the_results": {"notes": ["Within 1.5 eV of the Fermi level the density of states, per eV and atom and averaged over about 0.1 eV, is highest (1.32) at the lower end of that range. Within 1.5 eV of the Fermi level it is lowest (0.45) at −0.05 eV.", "The remaining notes are on the crystal's structure and ground state.", "The search of magnetic orders also led to another form, with space group Cc and 13.74 Å³ per atom, which is 11 meV per atom lower.", "Another structure of this formula, one built by analogy with a form of Fe₃Ni₂, in space group P4/mmm, lies 91 meV per atom below the crystal."]}, "run_times": {"this_property": ["Our DFT code, r²SCAN single point with density of states (10 atoms, 9×9×9 k-mesh, 16×16×16 k-mesh for the density of states, spin-polarised): 3.1 min on 16 vCPUs (AMD EPYC)."]}}